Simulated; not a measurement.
{"formula": "Ca4AsNTe", "space_group": "Cmcm", "property": "core-level binding energy in X-ray photoemission", "of": {"line": "As 3d5/2"}, "method": {"name": "HSE06 without the valence electrons' spin–orbit coupling, with a core electron taken out of one atom in a supercell of 56 atoms, and the valence electrons relaxed (ΔSCF)", "program": "dft", "known_error": "In our tests without moments, this calculation in HSE06 put 15 measured lines of elements past Ti too low by 0.4 to 2.8 eV, so only differences between one element's crystals should be set against measurements."}, "notes": ["The hole leaves the supercell charged. The DFT code adds 0.23 eV for its periodic images, with the electrons' permittivity of 6.7 to 7.2 that it gives in r²SCAN.", "Counted from the valence band's top, an energy tells as much of that top as of the atom's charge, and a spectrum that is counted from the Fermi level would lie higher.", "If the valence band's top is mainly of the p states of Te, spin–orbit coupling would raise it, and the energy with it, by tenths of an eV.", "The energies are the calculation's own, with no measured line to set their scale. In the supercell, the DFT code's search for a lower state of the electrons was off. Satellites, vibrations and surfaces are left out.", "The remaining notes are on the crystal's structure and ground state.", "Without spin–orbit coupling, a narrow gap in r²SCAN+rVV10 of a compound of Sb, Te, Hg or Tl can be too wide as well as too narrow."], "values": {"binding_energy_from_the_valence_band_top_eV": 38.93, "counted_from": "the valence band's top"}, "structure": {"cell": {"a": 6.635, "b": 15.467, "c": 6.642}, "sites": [["Ca", "4c", 0, 0.0831, 0.25], ["Ca", "4c", 0, 0.4031, 0.25], ["Ca", "8d", 0.25, 0.25, 0], ["As", "4c", 0, 0.8872, 0.25], ["N", "4c", 0, 0.2505, 0.25], ["Te", "4c", 0, 0.6042, 0.25]], "relaxed_in": "r²SCAN+rVV10", "starting_structure": "a calculated one from the Alexandria database"}, "ground_state": {"method": "r²SCAN+rVV10", "program": "dft", "energy_above_hull_meV_per_atom": 8, "magnetic_order": "none"}, "notes_on_the_results": {"notes": ["The same calculation in plain r²SCAN gives 40.09 eV. Part of that difference is the core's own, and alike in all of the element's crystals."]}, "run_times": {"this_property": ["HSE06 single point (14 atoms, 24 k-points): 24 s on 16 vCPUs (AMD EPYC).", "r²SCAN DFPT permittivity and Born charges with their ground state (14 atoms, 120 k-points, further k-points of its own for the field's response): 86 s on 16 vCPUs (AMD EPYC).", "pydefect, image-charge correction: 2 s on 4 vCPUs (AMD EPYC).", "HSE06 ΔSCF core-level binding energy from a ground state and a spin-polarised core-hole run (56 atoms, 8 k-points): 52 min on 32 vCPUs (Intel Xeon).", "r²SCAN+rVV10 single point (14 atoms, 32 k-points): 18 s on 4 vCPUs (AMD EPYC).", "r²SCAN single point (14 atoms, 32 k-points): 20 s on 4 vCPUs (AMD EPYC).", "r²SCAN ΔSCF core-level binding energy from a ground state and a spin-polarised core-hole run (56 atoms, 8 k-points): 2.2 min on 16 vCPUs (AMD EPYC).", "Together these used 29 vCPU-hours."]}}